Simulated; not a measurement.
{"formula": "Ca2Au15Sb2", "space_group": "R-3m", "property": "Bader charges", "method": {"name": "r²SCAN, with Bader's analysis of the density", "program": "our DFT code", "known_error": "In our tests on over 100 crystals, our DFT code's and VASP's mean charges of an element differed by 0.01 e in the median, and by about 0.3 e at most, in perchlorates, where our DFT code's match a calculation with all the electrons."}, "notes": ["Sites are numbered by element in the order of the structure's list, and are given only where an element's atoms differ by 0.05 e or more.", "A Bader charge is not an oxidation state: in a salt it's usually smaller, and in an alloy it also counts how the atoms share the space.", "Our own script averages the atoms' charges, and gives any maximum of the density on a bond between two like atoms of a non-metal or metalloid to those atoms.", "Electrons between the atoms, as in an electride, count as an atom's unless the density has a maximum there.", "The values leave out spin–orbit coupling."], "structure": {"cell": {"a": 9.809, "c": 13.915}, "sites": [["Ca", "6c", 0, 0, 0.3592], ["Au", "9d", 0.5, 0, 0.5], ["Au", "18f", 0.345, 0, 0], ["Au", "18h", 0.1617, 0.8383, 0.5051], ["Sb", "6c", 0, 0, 0.105]], "relaxed_in": "r²SCAN", "starting_structure": "a calculated one from the Alexandria database"}, "values": {"mean_charges_e": {"Ca": 1.52, "Au": -0.25, "Sb": 0.32}, "charges_of_unlike_sites_e": {"Au1": -0.2, "Au2": -0.26, "Au3": -0.25}, "mean_basin_volumes_Å3": {"Ca": 14.3, "Au": 20.6, "Sb": 24.6}}, "ground_state": {"method": "r²SCAN", "program": "our DFT code", "energy_above_hull_meV_per_atom": 40, "magnetic_order": "none"}, "run_times": {"this_property": ["Our DFT code, r²SCAN single point with Bader charges (19 atoms, 256 k-points): 25 s on 16 vCPUs (Intel Xeon)."]}}